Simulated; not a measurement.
{"formula": "BaFe2Nb2(PO4)6", "space_group": "P2_1/c", "property": "band gap", "method": {"name": "HSE06, without phonons or spin–orbit coupling", "program": "dft", "known_error": "In our tests on 44 magnetic insulators of 3d metals, HSE06 missed the measured gap, mostly an edge of absorption, by 0.7 eV on average, and was usually too wide."}, "notes": ["HSE06's band edges were sought on its k-mesh, at points where the ground state's bands lie at or near their edges, and where its own levels pointed to a narrower gap. So a place that symmetry doesn't fix is usually taken from those bands, and is only rough.", "Excitations within a partly filled d shell can absorb light far below this gap.", "Coordinates of k are in the reciprocal axes of the conventional cell.", "The remaining notes are on the crystal's structure and ground state.", "r²SCAN+U can choose the wrong magnetic order, or give one to a crystal that really has none."], "values": {"band_gap_eV": 4.03, "gap_type": "indirect, but nearly direct", "valence_top_at": "Γ", "conduction_bottom_at": "zone-boundary point k = (0, 0, 0.5)", "least_direct_gap_eV": 4.05, "least_direct_gap_at": "near k = (0.3, 0, −0.2)", "sizes_of_the_largest_moments_within_atomic_spheres_μB": {"Fe": 4.1}}, "structure": {"cell": {"a": 12.521, "b": 8.512, "c": 9.21, "beta": 95.4}, "sites": [["Ba", "2a", 0, 0, 0], ["Fe", "4e", 0.1483, 0.0009, 0.6908], ["Nb", "4e", 0.3521, 0.5009, 0.7861], ["P", "4e", 0.1063, 0.1465, 0.3551], ["P", "4e", 0.2426, 0.7172, 0.4952], ["P", "4e", 0.3895, 0.1387, 0.634], ["O", "4e", 0.0058, 0.0647, 0.286], ["O", "4e", 0.1072, 0.18, 0.8159], ["O", "4e", 0.1169, 0.1358, 0.5204], ["O", "4e", 0.1608, 0.6935, 0.0752], ["O", "4e", 0.1833, 0.6033, 0.3908], ["O", "4e", 0.2016, 0.0651, 0.2855], ["O", "4e", 0.3031, 0.0471, 0.698], ["O", "4e", 0.317, 0.6239, 0.611], ["O", "4e", 0.3173, 0.6756, 0.9159], ["O", "4e", 0.3846, 0.128, 0.4671], ["O", "4e", 0.3857, 0.1848, 0.1733], ["O", "4e", 0.5, 0.0756, 0.6976]], "relaxed_in": "r²SCAN+U (U = 2.5 eV on Fe)", "starting_structure": "a calculated one from the Materials Project"}, "ground_state": {"method": "r²SCAN+U", "program": "dft", "energy_above_hull_meV_per_atom": 0, "band_gap_eV": 2.87, "magnetic_order": "antiferromagnetic"}, "run_times": {"this_property": ["HSE06 single point with band energies (70 atoms, 4 k-points, bands at 5 k-points, spin-polarised): 1.7 min on 32 vCPUs (AMD EPYC)."]}}